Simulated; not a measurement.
{"material": "Ibam V₆Si₅(110) on P-3m1 Sb₂Te(0001)", "family": "joints between two conductors", "design": {"substrate": "Sb2Te", "film": "V6Si5", "fit": 1}, "method": "One abrupt interface between two stoichiometric slabs in vacuum, at 0 K, with the film strained to the substrate. Indices are on the axes of each space group's standard setting. Each crystal was relaxed beforehand in r²SCAN+rVV10 in VASP. The learned potential PET-MAD ranked its faces and endings, and with D3 chose the arrangement, and but for magnetic metals and some other magnets set the film's thinning and inner displacements and each slab's far face, which DFT holds as they are. r²SCAN+rVV10 in our DFT code (PAW, 480 eV, dipole correction) relaxed up to 6 Å on each side of the interface, and the same atoms of each slab alone, for up to three pairs of endings. The values are those of the pair with the highest work of separation less the cost of its two cuts, which is the potential's less what the bare slabs gain in DFT.", "check_against_measurements": {"summary": "The works were compared with published values for 30 pairs. The 6 pairs of solid elements, whose values rest on estimated surface energies, were 0.27 J/m² off (root mean square), but the 24 of a metal on a carbide, nitride or boride, mostly measured as liquid drops and then raised by 28% (the median by which the solid metals' calculated surface energies exceed their liquids' measured surface tensions), were 1.3 J/m² too high on average, and their differences hardly beat predicting none (1.15 against 1.26 J/m²). The work functions of 41 faces, nearly all of elements, were 0.31 eV off, and 0.11 eV too low on average. Works between other compounds, and the distance, are unchecked. About a fifth of the library was added after this comparison: most of its magnets, ordered alloys and semimetals, every crystal of over 24 atoms, and those with Pr, Nd or a noble gas.", "properties": {"work of separation": {"bar": "missed, with an error in a change of 1.18 J/m², against a bar of 0.45 and 1.44 for predicting no change", "least_change_taken_as_resolved": "1.45 J/m²"}, "contact potential": {"bar": "missed, with an error in a change of 0.41 eV, against a bar of 0.30 and 0.82 for predicting no change", "least_change_taken_as_resolved": "0.45 eV"}}}, "warnings": ["Nothing tests how far the two crystals would react in time, or whether this interface could be grown. Other faces, endings or oxygen contents can give very different values."], "caution": "Some of these results are doubtful; see the notes after them.", "substrate": {"formula": "Sb2Te", "space_group": "P-3m1", "lattice_lengths_A": [4.316, 4.316, 17.768], "face": "(0001)", "cells_in_the_ending": 1, "outer_planes_before_relaxing": "Sb, Sb at 1.5 Å", "on_the_relaxed_bare_face": "each element's outermost atom lies at a depth of 0.0 Å for Sb and 7.9 Å for Te", "bare_work_function_eV": 4.34}, "film": {"formula": "V6Si5", "space_group": "Ibam", "lattice_lengths_A": [7.438, 15.801, 4.793], "face": "(110)", "cells_in_the_ending": 1, "outer_planes_before_relaxing": "Si, V₃Si at 0.6 Å, V at 1.1 Å, V at 1.5 Å", "on_the_relaxed_bare_face": "each element's outermost atom lies at a depth of 0.0 Å for Si and 0.6 Å for V", "note": "The lattice lengths are the unstrained crystal's, and the bare levels the strained film's.", "bare_work_function_eV": 4.95}, "fit": "3 cells of V₆Si₅(110) on 8 of Sb₂Te(0001), with [1-1-3] along [5-4-10], in 129.0 Å² and 204 atoms; the film is strained by +4.0% and −1.1% in the plane and −0.4% along its normal", "values": {"work_of_separation_J_per_m2": 1.86, "shortest_distance_across_A": 2.63, "contact_potential_eV": 0.6}, "standard_errors": {"contact_potential_eV": 0.08}, "definitions": {"work_of_separation_J_per_m2": "The energy to part the interface into two relaxed slabs, with the film still strained.", "shortest_distance_across_A": "The shortest distance between an atom of the substrate and one of the film.", "contact_potential_eV": "The film's work function less the substrate's, on the bare faces that join.", "standard_errors": "Rough allowances for tied endings, a field in a slab, charge in r²SCAN's bands or a semimetal's gap on the k-mesh. They aren't statistical, and leave out the method's own error."}, "search": ["the learned potential PET-MAD, with D3's dispersion, relaxed 64 placings of 4 pairs of endings, and has a work of separation of 1.96 J/m² for this one", "Sb₂Te ends, before relaxing and in one cell of its face, in Sb, Sb at 1.5 Å", "V₆Si₅ ends, before relaxing and in one cell of its face, in Si, V₃Si at 0.6 Å, V at 1.1 Å, V at 1.5 Å"], "other_endings": ["in the same DFT with Sb₂Te ending in Te, Sb at 1.7 Å, which ranks 0.10 J/m² behind: contact potential +0.55 eV and work of separation 1.76 J/m², with a bare work function of 4.40 eV for Sb₂Te and V–Sb nearest across (its joined cell's furthest atom, of Sb, moved 4.82 Å; less sure, for a rearranged joined cell and the start of a reaction or of mixing)", "in the same DFT with V₆Si₅ ending in Si, Si at 0.4 Å, Si at 0.7 Å, V₃Si at 1.4 Å, which ranks 0.65 J/m² behind: contact potential +0.71 eV and work of separation 1.21 J/m², with a bare work function of 5.05 eV for V₆Si₅ and Si–Sb nearest across (its joined cell's furthest atom, of Sb, moved 2.36 Å; less sure, for a rearranged joined cell)"], "bonding": "shortest distance across 2.63 Å (V–Sb, the film's atom first); contacts within 1.17 times their covalent radii and 0.7 Å of both atoms' shortest: V–Sb 25.6 per nm² at 2.63–3.21 Å, Si–Sb 1.5 per nm² at 2.83–2.91 Å", "structure": {"cell_A": [[-2.158, 11.213, 0.0], [-10.789, -3.738, 0.0], [0.0, 0.0, 43.2]], "symbols": "Te Sb Te Sb Te Sb Sb Sb Sb Te Sb Te Sb Te Sb Sb Sb Sb Te Sb Te Sb Te Sb Sb Sb Sb Te Sb Te Sb Te Sb Sb Sb Sb Te Sb Te Sb Te Sb Sb Sb Sb Te Sb Te Sb Te Sb Sb Sb Sb Te Sb Te Sb Te Sb Sb Sb Sb Te Sb Te Sb Te Sb Sb Sb Sb Si Si Si Si V V V V V V Si Si Si Si V V V V V V Si Si Si Si Si Si V V V V V V Si Si Si Si V V V V V V Si Si Si Si Si Si V V V V V V Si Si Si Si V V V V V V Si Si Si Si Si Si V V V V V V Si Si Si Si V V V V V V Si Si Si Si Si Si V V V V V V Si Si Si Si V V V V V V Si Si Si Si Si Si V V V V V V Si Si Si Si V V V V V V Si Si", "substrate_atoms": 72, "positions_from_the_learned_potential_A": [[-8.63, 2.49, 6.67], [-6.47, 1.25, 8.35], [-8.63, 0.0, 10.31], [-8.63, 2.49, 12.23], [-6.47, 1.25, 13.92], [-8.63, -0.0, 16.47], [-8.63, 2.46, 17.96], [-6.56, 1.47, 20.12], [-8.3, -0.16, 21.99], [-10.79, 6.23, 6.67], [-8.63, 4.99, 8.35], [-10.79, 3.74, 10.31], [-10.79, 6.23, 12.23], [-8.63, 4.98, 13.92], [-10.79, 3.74, 16.47], [-10.82, 6.27, 18.02], [-8.8, 4.73, 20.02], [-9.44, 2.99, 22.35], [-4.32, 2.49, 6.67], [-2.15, 1.25, 8.35], [-4.32, 0.0, 10.31], [-4.32, 2.49, 12.23], [-2.16, 1.25, 13.92], [-4.32, -0.0, 16.47], [-4.31, 2.47, 18.02], [-1.93, 0.93, 21.38], [-4.86, 0.35, 22.21], [-6.47, 6.23, 6.67], [-4.31, 4.99, 8.35], [-6.47, 3.74, 10.31], [-6.47, 6.23, 12.23], [-4.32, 4.98, 13.92], [-6.47, 3.74, 16.47], [-6.51, 6.21, 18.02], [-4.56, 6.19, 20.3], [-6.21, 4.13, 21.45], [-6.47, -1.24, 6.67], [-6.47, 8.73, 8.35], [-8.63, 7.48, 10.31], [-6.47, -1.25, 12.23], [-6.47, 8.72, 13.92], [-8.63, 7.48, 16.47], [-6.52, -1.23, 18.04], [-6.26, 8.2, 22.04], [-8.82, 6.81, 21.98], [-10.79, -1.24, 6.67], [-8.63, -2.49, 8.35], [-10.79, -3.74, 10.31], [-10.79, -1.25, 12.23], [-8.63, -2.49, 13.92], [0.0, 0.0, 16.47], [-10.78, -1.27, 18.03], [-8.34, -2.6, 20.23], [-9.99, -3.13, 22.68], [-2.16, 6.23, 6.67], [-10.78, 1.25, 8.35], [-2.16, 3.74, 10.31], [-2.16, 6.23, 12.23], [-10.79, 1.25, 13.92], [-2.16, 3.74, 16.47], [-2.2, 6.26, 18.02], [-2.0, 5.84, 22.09], [-3.49, 3.14, 22.61], [-4.32, 9.97, 6.67], [-2.15, 8.73, 8.35], [-4.32, 7.48, 10.31], [-4.32, 9.97, 12.23], [-2.16, 8.72, 13.92], [-4.32, 7.48, 16.47], [-4.31, 9.96, 18.03], [-12.07, 4.48, 20.18], [-3.1, 9.28, 22.19], [-7.18, 1.83, 36.53], [-8.36, -0.2, 36.2], [-9.7, 7.43, 35.47], [-5.24, 0.2, 35.51], [-6.39, -1.78, 35.09], [-3.14, 1.28, 34.97], [-5.36, 2.56, 34.97], [-9.33, -1.89, 34.58], [-7.67, 0.99, 34.25], [-9.69, 7.45, 33.02], [-3.87, 2.56, 33.02], [-9.6, 0.17, 32.96], [-7.42, -1.09, 32.96], [-6.7, 2.66, 32.86], [-5.19, 0.3, 32.84], [-9.36, -1.94, 31.7], [-7.7, 0.94, 31.24], [-3.08, 1.44, 30.88], [-5.24, 2.69, 30.88], [-6.3, -1.61, 30.83], [-9.6, 7.58, 30.63], [-5.16, 0.35, 30.16], [-8.7, -0.81, 29.77], [-9.89, -2.87, 29.44], [-6.96, 2.21, 29.05], [-8.98, 8.68, 28.64], [-5.85, 4.18, 28.35], [-9.04, 1.13, 28.35], [-6.86, -0.13, 28.35], [-4.42, 1.61, 27.96], [-9.27, -1.72, 27.5], [-6.94, 2.25, 26.48], [-5.4, -0.08, 26.32], [-0.42, 1.09, 26.23], [-11.22, 7.36, 26.3], [-8.2, 0.02, 26.26], [-8.9, 8.8, 26.27], [-4.51, 1.61, 24.72], [-9.26, -1.71, 24.84], [-4.69, -1.33, 24.25], [-6.8, -0.03, 24.23], [-10.16, 6.83, 24.22], [-6.98, 2.35, 23.95], [-6.85, -2.37, 23.87], [-2.86, -0.66, 36.53], [-6.2, 8.52, 36.2], [-5.39, 4.94, 35.47], [-3.08, 8.92, 35.51], [-4.23, 6.94, 35.09], [-11.77, 6.26, 34.97], [-1.04, 0.07, 34.97], [-7.17, 6.83, 34.58], [-5.51, 9.71, 34.25], [-5.38, 4.96, 33.02], [-12.51, 7.54, 33.02], [-7.44, 8.89, 32.96], [-5.26, 7.63, 32.96], [-2.38, 0.17, 32.86], [-3.03, 9.03, 32.84], [-7.2, 6.78, 31.7], [-5.54, 9.66, 31.24], [-11.71, 6.43, 30.88], [-0.93, 0.2, 30.88], [-4.14, 7.11, 30.83], [-5.28, 5.09, 30.63], [-3.0, 9.07, 30.16], [-6.55, 7.91, 29.77], [-7.73, 5.86, 29.44], [-2.64, -0.28, 29.05], [-4.67, 6.18, 28.61], [-1.52, 1.69, 28.35], [-4.72, -1.37, 28.34], [-4.71, 8.59, 28.34], [-2.28, 10.34, 27.97], [-7.08, 6.96, 27.49], [-2.64, -0.27, 26.47], [-3.25, 8.64, 26.32], [-9.02, 6.1, 26.24], [-6.87, 4.86, 26.19], [-6.09, 8.72, 26.25], [-4.61, 6.31, 26.19], [-2.22, 10.23, 24.74], [-7.11, 6.96, 24.73], [-2.53, 7.44, 24.24], [-4.69, 8.62, 24.25], [-5.69, 4.23, 24.13], [-2.59, -0.21, 23.95], [-4.63, 6.26, 23.71], [-11.49, 4.32, 36.53], [-1.88, 6.03, 36.2], [-1.07, 2.44, 35.47], [-9.56, 2.69, 35.51], [-10.71, 0.71, 35.09], [-7.45, 3.77, 34.97], [-9.67, 5.05, 34.97], [-2.86, 4.34, 34.58], [-11.98, 3.48, 34.25], [-1.06, 2.47, 33.02], [-8.19, 5.05, 33.02], [-3.12, 6.4, 32.96], [-11.73, 1.4, 32.96], [-11.01, 5.15, 32.86], [-9.5, 2.8, 32.84], [-2.89, 4.29, 31.7], [-12.01, 3.43, 31.24], [-7.4, 3.93, 30.88], [-9.56, 5.18, 30.88], [-10.61, 0.88, 30.83], [-0.97, 2.59, 30.63], [-9.48, 2.84, 30.16], [-2.23, 5.42, 29.77], [-3.42, 3.36, 29.44], [-11.27, 4.7, 29.05], [-11.14, -0.04, 28.63], [-10.13, 6.66, 28.38], [-2.57, 7.36, 28.35], [-11.18, 2.36, 28.34], [-8.73, 4.11, 27.95], [-2.76, 4.47, 27.49], [-11.26, 4.73, 26.47], [-9.72, 2.41, 26.32], [-4.7, 3.6, 26.26], [-2.57, 2.34, 26.2], [-1.78, 6.27, 26.26], [-11.08, 0.08, 26.24], [-8.78, 4.08, 24.77], [-2.75, 4.49, 24.82], [-9.01, 1.15, 24.25], [-11.18, 2.4, 24.26], [-1.4, 1.78, 24.07], [-11.16, 4.78, 23.93], [-11.09, 0.03, 23.77]], "relaxed_positions_A": [[-8.63, 2.49, 6.67], [-6.47, 1.25, 8.35], [-8.63, 0.0, 10.31], [-8.63, 2.49, 12.23], [-6.47, 1.25, 13.92], [-8.63, 0.0, 16.47], [-8.64, 2.51, 18.01], [-6.69, 1.29, 20.27], [-8.47, -0.33, 22.13], [-10.79, 6.23, 6.67], [-8.63, 4.99, 8.35], [-10.79, 3.74, 10.31], [-10.79, 6.23, 12.23], [-8.63, 4.98, 13.92], [-10.79, 3.74, 16.47], [-10.8, 6.24, 17.9], [-9.19, 5.06, 20.13], [-9.46, 2.7, 22.28], [-4.32, 2.49, 6.67], [-2.15, 1.25, 8.35], [-4.32, 0.0, 10.31], [-4.32, 2.49, 12.23], [-2.16, 1.25, 13.92], [-4.32, 0.0, 16.47], [-4.32, 2.47, 18.04], [-1.91, 0.96, 21.4], [-4.84, 0.31, 22.23], [-6.47, 6.23, 6.67], [-4.31, 4.99, 8.35], [-6.47, 3.74, 10.31], [-6.47, 6.23, 12.23], [-4.32, 4.98, 13.92], [-6.47, 3.74, 16.47], [-6.5, 6.23, 18.03], [-4.5, 6.41, 20.49], [-5.85, 4.0, 21.36], [-6.47, -1.24, 6.67], [-6.47, 8.73, 8.35], [-8.63, 7.48, 10.31], [-6.47, -1.25, 12.23], [-6.47, 8.72, 13.92], [-8.63, 7.48, 16.47], [-6.47, -1.21, 18.05], [-6.44, 8.12, 22.21], [-7.99, 5.49, 22.86], [-10.79, -1.24, 6.67], [-8.63, -2.49, 8.35], [-10.79, -3.74, 10.31], [-10.79, -1.25, 12.23], [-8.63, -2.49, 13.92], [0.0, 0.0, 16.47], [-10.8, -1.24, 18.02], [-7.6, -3.51, 21.34], [-10.09, -3.2, 22.76], [-2.16, 6.23, 6.67], [-10.78, 1.25, 8.35], [-2.16, 3.74, 10.31], [-2.16, 6.23, 12.23], [-10.79, 1.25, 13.92], [-2.16, 3.74, 16.47], [-2.21, 6.23, 18.02], [-1.91, 5.82, 22.08], [-3.46, 3.07, 22.72], [-4.32, 9.97, 6.67], [-2.15, 8.73, 8.35], [-4.32, 7.48, 10.31], [-4.32, 9.97, 12.23], [-2.16, 8.72, 13.92], [-4.32, 7.48, 16.47], [-4.3, 9.95, 18.03], [-12.12, 4.48, 20.23], [-3.1, 9.24, 22.27], [-7.16, 1.79, 36.61], [-8.34, -0.24, 36.29], [-9.69, 7.39, 35.56], [-5.23, 0.16, 35.59], [-6.38, -1.82, 35.18], [-3.12, 1.24, 35.06], [-5.34, 2.52, 35.05], [-9.31, -1.93, 34.66], [-7.65, 0.96, 34.33], [-9.68, 7.41, 33.1], [-3.86, 2.53, 33.1], [-9.58, 0.13, 33.05], [-7.4, -1.13, 33.05], [-6.68, 2.63, 32.94], [-5.17, 0.27, 32.93], [-9.35, -1.98, 31.79], [-7.68, 0.91, 31.32], [-3.07, 1.41, 30.97], [-5.23, 2.65, 30.97], [-6.28, -1.65, 30.92], [-9.59, 7.54, 30.71], [-5.15, 0.32, 30.24], [-8.69, -0.84, 29.85], [-9.87, -2.9, 29.53], [-6.94, 2.17, 29.14], [-8.96, 8.64, 28.69], [-5.81, 4.14, 28.45], [-9.02, 1.09, 28.43], [-6.84, -0.17, 28.43], [-4.39, 1.59, 28.03], [-9.23, -1.76, 27.58], [-6.94, 2.2, 26.55], [-5.39, -0.11, 26.4], [-0.39, 1.07, 26.31], [-11.17, 7.32, 26.32], [-8.16, -0.02, 26.33], [-8.88, 8.79, 26.28], [-4.46, 1.55, 24.81], [-9.25, -1.75, 24.89], [-4.66, -1.33, 24.29], [-6.78, -0.07, 24.3], [-10.07, 6.81, 24.17], [-6.89, 2.3, 23.97], [-6.76, -2.42, 23.82], [-2.85, -0.7, 36.61], [-6.18, 8.48, 36.29], [-5.37, 4.9, 35.56], [-3.07, 8.88, 35.59], [-4.22, 6.9, 35.18], [-11.76, 6.22, 35.06], [-1.03, 0.03, 35.05], [-7.16, 6.79, 34.66], [-5.5, 9.68, 34.33], [-5.36, 4.92, 33.1], [-12.49, 7.51, 33.1], [-7.42, 8.85, 33.05], [-5.24, 7.59, 33.05], [-2.37, 0.13, 32.94], [-3.01, 8.99, 32.93], [-7.19, 6.74, 31.79], [-5.53, 9.63, 31.32], [-11.7, 6.39, 30.97], [-0.91, 0.16, 30.97], [-4.12, 7.07, 30.92], [-5.27, 5.05, 30.71], [-2.99, 9.04, 30.24], [-6.53, 7.88, 29.85], [-7.72, 5.82, 29.53], [-2.63, -0.32, 29.14], [-4.65, 6.15, 28.69], [-1.5, 1.65, 28.44], [-4.7, -1.4, 28.42], [-4.69, 8.56, 28.42], [-2.25, 10.32, 28.04], [-7.06, 6.96, 27.59], [-2.63, -0.31, 26.55], [-3.23, 8.6, 26.41], [-9.0, 6.08, 26.28], [-6.86, 4.83, 26.31], [-6.05, 8.71, 26.32], [-4.57, 6.3, 26.28], [-2.24, 10.23, 24.85], [-7.01, 6.97, 24.82], [-2.51, 7.4, 24.3], [-4.65, 8.61, 24.32], [-5.74, 4.26, 24.19], [-2.54, -0.21, 23.99], [-4.56, 6.22, 23.77], [-11.48, 4.28, 36.61], [-1.87, 5.99, 36.29], [-1.06, 2.41, 35.56], [-9.54, 2.66, 35.59], [-10.69, 0.67, 35.18], [-7.44, 3.73, 35.06], [-9.66, 5.02, 35.05], [-2.84, 4.3, 34.66], [-11.97, 3.45, 34.33], [-1.05, 2.43, 33.1], [-8.18, 5.02, 33.1], [-3.11, 6.36, 33.05], [-11.72, 1.37, 33.05], [-11.0, 5.12, 32.94], [-9.49, 2.76, 32.93], [-2.87, 4.25, 31.79], [-12.0, 3.4, 31.32], [-7.38, 3.9, 30.97], [-9.54, 5.14, 30.97], [-10.6, 0.84, 30.92], [-0.95, 2.56, 30.71], [-9.46, 2.81, 30.24], [-2.22, 5.39, 29.85], [-3.4, 3.33, 29.53], [-11.26, 4.66, 29.14], [-11.12, -0.08, 28.7], [-10.12, 6.62, 28.45], [-2.55, 7.32, 28.43], [-11.17, 2.32, 28.43], [-8.72, 4.1, 28.02], [-2.73, 4.46, 27.58], [-11.24, 4.68, 26.53], [-9.73, 2.37, 26.43], [-4.69, 3.57, 26.31], [-2.55, 2.33, 26.3], [-1.75, 6.24, 26.32], [-11.06, 0.06, 26.3], [-8.77, 3.97, 24.86], [-2.75, 4.48, 24.87], [-8.97, 1.16, 24.36], [-11.14, 2.41, 24.33], [-1.39, 1.79, 24.17], [-11.17, 4.79, 23.94], [-11.06, 0.03, 23.81]], "largest_force_eV_per_A": 0.051}, "notes_on_the_results": {"warnings": ["Sb₂Te has few states at its Fermi level, which its faces, strain or doping can therefore move, and it's calculated without spin–orbit coupling. On this k-mesh its slab shows a gap of 0.16 eV, within which that level is unsure, and the standard errors allow half of it.", "The joined cell has rearranged, moving an atom of Sb in Sb₂Te by 2.7 Å, and another search could end elsewhere."]}, "run_times": ["structure search with the learned potential PET-MAD and D3 (204 atoms): 888 s on 16 vCPUs (AMD EPYC).", "r²SCAN+rVV10 relaxation of a slab in our DFT code, 7 runs (72 to 204 atoms): 52 to 1,237 s each on 16 vCPUs (AMD EPYC, Intel Xeon).", "r²SCAN+rVV10 single point of a slab in our DFT code, 3 runs (204 atoms): 242 to 513 s each on 60 vCPUs (Intel Xeon).", "r²SCAN+rVV10 single point of a slab in our DFT code, 4 runs (72 to 132 atoms): 80 to 281 s each on 16 vCPUs (Intel Xeon)."]}